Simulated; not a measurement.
{"formula": "MnGa2TeSe3", "space_group": "P1", "property": "relaxed structure and formation energy", "method": {"name": "r²SCAN+rVV10", "program": "dft", "known_error": "On compounds with a large volume per atom in our tests, it missed measured formation enthalpies by 0.06 eV per atom and volumes by 1.7% on average. Its competing phases and elements may have used any of our builds. Put on one zero, their energies agreed within 0.13 meV per atom in nine of ten, but about one magnetic run in fifty ended in another state."}, "notes": ["A learned potential took the relaxation's first steps, and DFT finished it. No distortion of lower symmetry was looked for, except any that an order of spins or orbitals brings, so the crystal may be unstable against one.", "The values with spin–orbit coupling rest on a further run, with no atom moved and the spins started along c. All the others leave it out.", "The hull is built from a list of measured and predicted phases of these elements, in the same method. Most of those were relaxed by a learned potential and then loosely by DFT, which in a few left the potential's cell as it was.", "In our tests the cohesive energies of 22 transition metals missed by 0.4 eV per atom on average, and a compound carries its elements' errors in proportion.", "A label such as Ga1 counts that element's sites, in the structure's order.", "Our list of phases has no other structure of this formula, so none was compared.", "Its gap is called direct or indirect in the zone of the magnetic cell, which is twice as large as the crystal's primitive cell and folds its bands.", "Without a U, the gap in r²SCAN+rVV10 of a compound with moments on an open d shell can be several times too narrow.", "r²SCAN+rVV10 can choose the wrong magnetic order, or give one to a crystal that really has none."], "structure": {"cell": {"a": 5.723, "b": 5.824, "c": 6.787, "alpha": 113.96, "beta": 114.34, "gamma": 90.85}, "sites": [["Mn", "1a", 0, 0, 0], ["Ga", "1a", 0.5281, 0.4875, 0.012], ["Ga", "1a", 0.7842, 0.2587, 0.5209], ["Te", "1a", 0.3974, 0.8602, 0.2925], ["Se", "1a", 0.156, 0.1219, 0.7491], ["Se", "1a", 0.626, 0.6048, 0.7459], ["Se", "1a", 0.9085, 0.3944, 0.2776]], "relaxed_in": "r²SCAN+rVV10", "before_relaxation": {"source": "a calculated one from the Open Quantum Materials Database", "space_group": "P1", "cell": {"a": 5.806, "b": 5.831, "c": 6.878, "alpha": 113.8, "beta": 114.33, "gamma": 90.84}, "sites": [["Mn", "1a", 0, 0, 0], ["Ga", "1a", 0.5223, 0.4823, 0.0045], ["Ga", "1a", 0.7796, 0.2574, 0.5175], ["Te", "1a", 0.3897, 0.8573, 0.2858], ["Se", "1a", 0.1487, 0.1124, 0.7442], ["Se", "1a", 0.6241, 0.6108, 0.7439], ["Se", "1a", 0.9059, 0.3912, 0.2722]]}}, "values": {"formation_energy_eV_per_atom": -0.679, "energy_above_hull_meV_per_atom": 15, "cohesive_energy_eV_per_atom": 3.56, "band_gap_eV": 1.82, "gap_is_direct": false, "least_direct_gap_eV": 1.91, "density_g_per_cm3": 5.05, "volume_Å3_per_atom": 26.25, "magnetic_order": "antiferromagnetic", "kind_of_order_is_decided_in_this_method": true, "net_moment_μB_per_formula_unit": 0.0, "formation_energy_with_spin_orbit_eV_per_atom": -0.676, "band_gap_with_spin_orbit_eV": 1.75, "dimensions_of_bonding": 3, "is_polar": true, "nearest_neighbours_Å": {"Ga–Se": 2.42, "Mn–Se": 2.53, "Ga–Te": 2.6}, "neighbours": {"Mn": "3 Se (1 at 2.53 and 2 at 2.54 Å) and 1 Te at 2.72 Å [MnSe₃Te tetrahedron, angles 104 to 115°]", "Ga1 and Ga2": "3 Se at 2.42 to 2.43 Å and 1 Te at 2.60 Å [GaSe₃Te tetrahedron, angles 104 to 118°]", "Te": "2 Ga at 2.60 Å and 1 Mn at 2.72 Å", "Se1, Se2 and Se3": "2 Ga at 2.42 to 2.43 Å and 1 Mn at 2.53 to 2.54 Å"}, "shortest_distances_of_other_pairs_Å": {"Mn–Ga": 3.88, "Ga–Ga": 3.93}, "lowest_mixture_of_other_formulas": [{"formula": "Ga2TeSe2", "space_group": "I4_1md", "share_of_atoms": 0.714, "formation_energy_eV_per_atom": -0.6, "structure_is_from": "the Materials Project"}, {"formula": "MnSe", "space_group": "P6_3/mmc", "share_of_atoms": 0.286, "formation_energy_eV_per_atom": -0.93, "structure_is_from": "the Materials Project"}], "energy_above_that_mixture_meV_per_atom": 15}, "notes_on_the_results": {"notes": ["Through its 1 Te and 3 Se, Mn shares corners with 8 Ga. Through its 1 Te and 3 Se, each Ga shares corners with 4 Mn and 4 Ga (Ga–Se/Te–Ga 106 to 109°).", "The formation energy is relative to antiferromagnetic δ-Mn (lower in r²SCAN+rVV10 than its usual form), α-Ga, trigonal Te and trigonal Se.", "The relaxed crystal is itself among the listed phases, one from OQMD."]}, "run_times": {"relaxation_and_ground_state": ["The learned potential PET-OMat, first guess at the structure, which DFT may not use (7 atoms): 10 s on 4 vCPUs (AMD EPYC).", "r²SCAN+rVV10 single point, 2 runs (7 atoms, 4×4×4 k-mesh, spin-polarised): 18 s (light settings) and 26 s on 4 vCPUs (AMD EPYC).", "r²SCAN+rVV10 single point, 10 runs (spin-polarised): from 8 s (14 atoms, 32 k-points, light settings) to 31 s (14 atoms, 120 k-points) on 16 vCPUs (AMD EPYC), summing to 2.5 min.", "r²SCAN+rVV10 relaxation (7 atoms, 4×4×4 k-mesh, spin-polarised, 6 steps): 21 s on 16 vCPUs (AMD EPYC).", "r²SCAN+rVV10 single point with band energies, 3 runs (14 atoms, spin-polarised): from 15 s (18 k-points, bands at 12 k-points) to 80 s (120 k-points, bands at 116 k-points) on 16 vCPUs (AMD EPYC), summing to 2.5 min.", "r²SCAN+rVV10+SOC single point with band energies (14 atoms, 18 k-points, bands at 12 k-points): 2.5 min on 16 vCPUs (AMD EPYC).", "Together these used 2.1 vCPU-hours."]}}